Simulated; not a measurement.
{"formula": "CoAl4B2O10", "space_group": "P2_1/c", "property": "dielectric response", "method": {"name": "r²SCAN+U (U = 2.3 eV on Co) finite displacements for the vibrations and the Born charges, by forces and Berry phases, and PBEsol+U (U = 3.32 eV on Co) perturbation theory for the electronic permittivity, at 0 K, in its magnetic order", "program": "dft", "known_error": "In our tests on magnetic insulators, nearly all with a U, PBEsol's electronic permittivity on its own structures was typically 17% above the measured one (17 crystals, whose mean errors ran from 5 to 40%), and in CrN, where it stood in as it does here, both permittivities were about 35% above those of one measured film."}, "notes": ["The indices and the reflectance, at normal incidence, hold well below the gap and above the vibrations, and the polarisability is by Clausius and Mossotti's relation. A single permittivity is a mean over directions, and the single index and the reflectance follow from the mean electronic permittivity. The principal indices are listed lowest first, and the birefringence is their spread.", "Tensors have x along a and y in the plane of a and b, and a Born tensor is that of the atom at its site's listed position, with a row for each direction of the field. An element's sites are numbered in the structure's order.", "The listed frequencies are harmonic, at Γ and transverse, with each degenerate set given once. Stability away from Γ wasn't calculated.", "The remaining notes are on the crystal's structure and ground state.", "The measured crystal that matches it was made under high pressure, and may be only metastable at normal pressure.", "In our tests on oxides, the gap in r²SCAN with a U missed measured ones by 0.5 eV on average, and was about as often too wide as too narrow.", "r²SCAN+U can choose the wrong magnetic order, or give one to a crystal that really has none."], "caution": "The crystal's structure or ground state is in some doubt; see the notes after the results.", "structure": {"cell": {"a": 7.196, "b": 4.361, "c": 9.524, "beta": 108.32}, "sites": [["Co", "2a", 0, 0, 0], ["Al", "4e", 0.2036, 0.0206, 0.3319], ["Al", "4e", 0.425, 0.0048, 0.1087], ["B", "4e", 0.2093, 0.5706, 0.1492], ["O", "4e", 0.0412, 0.7078, 0.1852], ["O", "4e", 0.2127, 0.6985, 0.0046], ["O", "4e", 0.2192, 0.241, 0.156], ["O", "4e", 0.3799, 0.7424, 0.2575], ["O", "4e", 0.3869, 0.215, 0.9386]], "relaxed_in": "r²SCAN+U (U = 2.3 eV on Co)", "starting_structure": "a measured one from the Crystallography Open Database"}, "values": {"static_permittivity": 9.32, "electronic_permittivity": 3.41, "ionic_permittivity": 5.9, "refractive_index": 1.85, "principal_refractive_indices": [1.828, 1.857, 1.858], "birefringence": 0.03, "reflectance_below_the_gap": 0.089, "electronic_polarisability_Å3_per_formula_unit": 15.1, "static_permittivity_tensor": [[9.69, 0, 0.16], [0, 9.39, 0], [0.16, 0, 8.87]], "electronic_permittivity_tensor": [[3.39, 0, 0.05], [0, 3.45, 0], [0.05, 0, 3.41]], "born_charges_e": [{"site": "Co", "mean": 2.03, "tensor": [[1.95, -0.11, 0.25], [-0.09, 2.15, -0.04], [0.29, -0.12, 1.99]]}, {"site": "Al1", "mean": 3.09, "tensor": [[2.96, 0.01, -0.15], [-0.02, 3.03, -0.03], [-0.19, 0.11, 3.28]]}, {"site": "Al2", "mean": 2.99, "tensor": [[3.28, 0.12, 0.03], [0.02, 2.82, 0.01], [0.07, 0.03, 2.88]]}, {"site": "B", "mean": 2.36, "tensor": [[2.14, 0.02, 0], [-0.05, 2.75, -0.07], [-0.02, 0.06, 2.2]]}, {"site": "O1", "mean": -1.86, "tensor": [[-2.17, 0.04, 0.12], [-0.02, -1.74, -0.03], [0.14, -0.04, -1.67]]}, {"site": "O2", "mean": -1.86, "tensor": [[-1.67, -0.02, 0.18], [0.03, -1.8, -0.05], [0.19, 0.01, -2.12]]}, {"site": "O3", "mean": -1.91, "tensor": [[-1.56, 0, -0.01], [0.03, -2.53, -0.04], [0, -0.05, -1.63]]}, {"site": "O4", "mean": -1.92, "tensor": [[-1.96, -0.07, -0.3], [-0.03, -1.82, 0.02], [-0.36, -0.02, -1.97]]}, {"site": "O5", "mean": -1.92, "tensor": [[-2.0, 0.34, 0.01], [0.33, -1.79, 0.27], [0.02, 0.27, -1.96]]}], "infrared_active_frequencies_cm-1": [150, 176, 188, 205, 222, 243, 264, 287, 294, 321, 338, 348, 361, 368, 369, 380, 382, 417, 423, 425, 449, 451, 472, 484, 487, 493, 495, 520, 532, 535, 574, 579, 591, 630, 633, 665, 670, 704, 706, 736, 763, 782, 798, 816, 845, 873, 932, 956, 1025, 1043, 1070], "permittivity_that_each_adds": [0.01, 0.16, 0.09, 0.0, 0.09, 0.12, 0.04, 0.02, 0.02, 0.01, 0.04, 0.32, 0.24, 0.02, 0.04, 0.4, 0.19, 0.1, 0.81, 0.3, 0.03, 0.95, 0.01, 0.07, 0.01, 0.04, 0.21, 0.01, 0.01, 0.03, 0.05, 0.19, 0.01, 0.08, 0.02, 0.0, 0.14, 0.02, 0.05, 0.1, 0.17, 0.0, 0.0, 0.22, 0.0, 0.08, 0.15, 0.02, 0.0, 0.21, 0.0], "other_optical_frequencies_cm-1": [209, 210, 253, 267, 282, 299, 317, 322, 328, 330, 340, 352, 385, 385, 403, 407, 410, 438, 443, 469, 472, 478, 488, 511, 518, 555, 558, 577, 582, 598, 634, 650, 654, 659, 690, 719, 782, 792, 826, 831, 851, 870, 898, 900, 974, 981, 1040, 1050], "highest_polar_longitudinal_frequency_cm-1": 1174}, "ground_state": {"method": "r²SCAN+U", "program": "dft", "energy_above_hull_meV_per_atom": 14, "magnetic_order": "ferromagnetic", "kind_of_order_is_decided_in_this_method": false}, "notes_on_the_results": {"notes": ["Perturbation theory here doesn't take r²SCAN with spin, so the electronic permittivity is PBEsol+U's, on the same structure. HSE06 gave no electronic permittivity. In HSE06 the crystal doesn't keep its magnetic order. So PBEsol stood in for HSE06, with a U of 3.32 eV on Co. In our tests PBEsol+U's value was 8 to 34% above HSE06's in seven magnets, and 81% in one with a narrow gap, so it doesn't compare well with another crystal's in HSE06.", "Of the 5.90 that the ions add to the mean permittivity, 0.95 comes from the vibration at 451 cm⁻¹ (kinetic energy 68% Al and 31% O) and 0.81 from that at 423 cm⁻¹ (47% O and 40% Al). The lowest vibration that adds 0.1 or more is at 176 cm⁻¹ (82% Co and 11% O), and adds 0.16. The polar vibrations' mean frequency, weighted by what each adds and taken over inverse squares, is 393 cm⁻¹.", "The lowest optical vibration's kinetic energy is 80% Co and 10% Al, and the highest one's 79% B and 18% O.", "The structure's symmetry forbids piezoelectricity.", "For comparison, the crystal was relaxed again and calculated wholly in PBEsol, with a U of 3.32 eV on Co. Its volume there is 0.4% larger. That gives a mean electronic permittivity of 3.42 and a static one of 9.36, with the lowest vibration at 148 cm⁻¹. That relaxation, and any run in PBEsol with phonons or Berry phases, count in this record's times, but not in its values.", "The remaining notes are on the crystal's structure and ground state.", "The magnetic order is undecided, since the lowest states are too close to rank with confidence.", "The gap depends on the order: in r²SCAN+U and on the same k-points, another state, with opposed spins and no net moment, has a gap that is 0.09 eV wider."]}, "run_times": {"this_property": ["r²SCAN+U finite-difference Γ-point phonons with their ground state (34 atoms, 36 k-points, spin-polarised): 41 min on 16 vCPUs (AMD EPYC).", "r²SCAN+U single point with Berry-phase polarisation, 52 runs (34 atoms, 72 k-points, spin-polarised): 82 s to 4.5 min each on 16 vCPUs, summing to 2.2 h.", "HSE06 single point (34 atoms, 12 k-points, spin-polarised): 15 min on 16 vCPUs (AMD EPYC).", "PBEsol+U single point, 2 runs (34 atoms, 36 k-points, spin-polarised): 24 to 32 s each on 4 vCPUs (AMD EPYC).", "PBEsol+U single point, 2 runs (34 atoms, spin-polarised): 17 s (140 k-points) and 19 s (144 k-points) on 16 vCPUs (AMD EPYC).", "PBEsol+U search for the lowest filling of the orbitals (34 atoms, 12 k-points, spin-polarised, light settings): 3.8 min on 4 vCPUs (AMD EPYC).", "PBEsol+U single point with band energies, 6 runs (34 atoms, spin-polarised): from 22 s (144 k-points, bands at 17 k-points) to 41 s (144 k-points, bands at 85 k-points) on 16 vCPUs (AMD EPYC), summing to 3.1 min.", "PBEsol+U DFPT permittivity and Born charges with their ground state (34 atoms, 36 k-points, 144-point k-mesh for the field's response in a reduced basis, spin-polarised): 3.9 min on 16 vCPUs (AMD EPYC).", "PBEsol+U relaxation (34 atoms, 36 k-points, spin-polarised, 5 steps): 13 s on 16 vCPUs (AMD EPYC).", "PBEsol+U DFPT Γ-point phonons, permittivity and Born charges with their ground state (34 atoms, 36 k-points, 144-point k-mesh for the field's response in a reduced basis, spin-polarised): 39 min on 16 vCPUs (AMD EPYC).", "Together these used 64 vCPU-hours."]}}